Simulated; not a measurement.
{"formula": "LaBiCu2O2Se2", "space_group": "P4mm", "property": "point defect", "of": {"defect": "F on Se's site", "site": ["Se", "1b", 0.5, 0.5, 0.8223]}, "method": {"name": "r²SCAN supercell at one k-point, searched from several starting structures in PBEsol, corrected for its size, and set against HSE06's band edges", "program": "VASP 6.6.1, with our DFT code for the band edges and the permittivity, and pydefect 0.10.1 for the correction"}, "notes": ["F₂ and O₂ are taken as no richer than at 1000 K and 1 bar, and all else is at 0 K.", "Only the nearest neighbours are listed, so longer bonds may be left out.", "The remaining notes are on the crystal's structure and ground state.", "r²SCAN binds monovalent Cu in oxides too weakly against divalent Cu and the metal, by about 0.1 eV for each Cu atom in our test against measurement. So it makes Cu₂O unstable against CuO and Cu, though the real one is stable.", "The ground state's two gaps alone don't show whether spin–orbit coupling has inverted the bands.", "r²SCAN puts Cu's and Ag's filled d levels too high, so such a compound's gap is typically 0.6 to 1.1 eV too narrow, and can close.", "With spin–orbit coupling a gap in r²SCAN is usually too narrow, unless the bands are inverted, so it needn't be nearer the real one than the gap without."], "caution": "Some of these results are doubtful; see the notes after them.", "structure": {"cell": {"a": 3.994, "c": 8.902}, "sites": [["La", "1a", 0, 0, 0], ["Bi", "1b", 0.5, 0.5, 0.2795], ["Cu", "2c", 0.5, 0, 0.6483], ["O", "2c", 0.5, 0, 0.1498], ["Se", "1a", 0, 0, 0.4843], ["Se", "1b", 0.5, 0.5, 0.8223]], "relaxed_in": "r²SCAN", "starting_structure": "a calculated one from the Open Quantum Materials Database"}, "values": {"host_band_gap_eV": 1.01, "stable_charges": [1, 0], "transition_levels": [{"charges": "+1/0", "above_valence_band_eV": 1.01, "below_conduction_band_eV": 0.0, "kind": "shallow donor"}], "formation_energy_with_fermi_level_at_valence_band_top_eV": {"+1": 0.96, "0": 1.97, "-1": 3.28}, "formation_energy_with_fermi_level_in_mid_gap_eV": 1.47, "growth_for_these_energies": {"favours_the_defect": "most", "chemical_potentials_from_elements_at_0_K_eV": {"F": -4.06, "Se": -0.48}, "in_equilibrium_with": ["the phases into which the crystal would decompose, in its place", "elemental Cu", "solid LaCuOSe from the Materials Project", "solid LaOF from the Materials Project"]}}, "ground_state": {"method": "r²SCAN", "program": "our DFT code", "energy_above_hull_meV_per_atom": 8, "magnetic_order": "none"}, "notes_on_the_results": {"notes": ["Charges from +1 to −1 were calculated, in a supercell of 64 atoms whose images lie 11.3 Å apart. There, at one mean-value k-point, away from Γ, VASP relaxed 13 defect structures with PBEsol, and then, with r²SCAN, the best at each charge that the defect held. A relaxation stops, often at its first step in the second functional, once it is predicted to gain under 4 meV more in the first or 8 meV in the second, and that gain is counted. One that runs out of steps may have up to 50 meV left. The size correction (after Kumagai and Oba) uses a static permittivity of 23 to 63 by axis, from our DFT code's perturbation theory with r²SCAN. That functional gives this crystal a direct gap of only 0.48 eV, so the permittivity is a rough one, from a coarse k-mesh that avoids the points of high symmetry. Of two sites it is on the one that is lowest at a charge of +1, by 0.71 eV in PBEsol. Its other charges were started only there, and on another site its levels may differ.", "Aligned by the mean electrostatic potential, HSE06's valence-band top lies 0.57 eV below r²SCAN's, and its conduction-band bottom 0.03 eV above r²SCAN's, whose gap is 0.41 eV with the supercell's settings. These values leave out spin–orbit coupling, which narrows the ground state's gap by 0.22 eV. Unless it is said below, a deep level stays put while those edges move, so its depth changes by that edge's shift.", "The level (+1/0) is shallow: no deeper state of its electron was found by a search that began in PBEsol, and a hydrogen-like model with a calculated band mass of 0.2 free-electron masses binds it by under 0.01 eV. No negative state was found to be stable in the gap (though the crossing (+1/−1) lies only 0.15 eV inside the conduction band).", "At a charge of +1, it has 4 La at 2.60 to 3.19 Å and 4 O at 2.74 to 3.15 Å, where Se had 4 Cu at 2.53 Å and 4 La at 3.24 Å (of which 4 Cu are now 3.46 to 3.94 Å away), and lies 0.8 Å off the site.", "At a charge of −1 it or the atoms near it can rearrange, but the best such structure that was found misses being stable by 0.30 eV where it comes nearest: it has 4 O at 2.70 Å, 4 La at 2.73 to 2.79 Å and 1 Bi at 2.90 Å, where Se had 4 Cu at 2.53 Å and 4 La at 3.24 Å (of which 4 Cu are now 3.34 to 3.44 Å away), and lies 1.2 Å off the site, and 2 Cu atoms have moved 0.8 to 0.9 Å off their sites.", "These energies put the crystal 8 meV per atom above its competing phases of other formulas, which is within the functional's error, so it is taken as level with them, which narrows the chemical potentials' range or fixes them."], "on_the_method": {"known_error": "Twenty donors' levels were 0.15 eV from measured ones on average, but the seven deeper than 0.1 eV were 0.4 off and the worst 1.4; formation energies were 0.5 eV off for Schottky and Frenkel pairs, nearly all in halides, and a like calculation of neutral oxygen vacancies was 0.8 eV off."}}, "run_times": {"this_property": ["Our DFT code, r²SCAN single point, 2 runs (8 atoms): 7 s (64 k-points) and 7 s (294 k-points) on 4 vCPUs (AMD EPYC).", "Our DFT code, HSE06 single point with band energies (8 atoms, 147 k-points, bands at 1 k-point): 56 s on 16 vCPUs (AMD EPYC).", "Our DFT code, r²SCAN single point with band energies (8 atoms, 128 k-points, bands at 4 k-points): 9 s on 4 vCPUs (AMD EPYC).", "Our DFT code, r²SCAN DFPT permittivity and Born charges with their ground state (8 atoms, 64 k-points): 4.7 min on 4 vCPUs (AMD EPYC).", "Our DFT code, r²SCAN DFPT Γ-point phonons with their ground state (8 atoms, 64 k-points): 21 min on 4 vCPUs (AMD EPYC).", "pydefect, finite-size charge corrections, 11 runs: 2 to 3 s each on 4 vCPUs (AMD EPYC), summing to 26 s.", "Its runs, timed or not, include those on the perfect crystal, and any on an element, but not those behind its hull of competing phases."]}}